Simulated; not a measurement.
{"material": "amorphous Sb₅₈Se₄₂", "nominal_atomic_percent": {"Sb": 58.0, "Se": 42.0}, "how_its_cells_were_made": "A learned potential (a NEP) cooled 6 melts of about 100 atoms (starting temperature 1200 K) at 0.7 to 2.1 K/ps, under 0.3 GPa, and another, PET-MAD, annealed them. VASP, in r²SCAN+rVV10 without spin, then relaxed each glass's atoms and volume at 0 K. The melts were cooled under a load, which was chosen to bring six trial glasses near their measured densities. So fast a quench leaves more disorder than a real glass has, and the composition may really crystallise or unmix.", "cell": "Number 6 of 6. One cell's values scatter about the glass's.", "atoms_in_the_cell": {"Sb": 58, "Se": 42}, "structure": {"method": "A learned potential's quench, last relaxed in r²SCAN+rVV10 by our DFT code.", "cubic_cell_side_angstrom": 14.657, "positions_angstrom": {"Sb": [[2.98, 6.88, 7.38], [3.92, 14.57, 6.32], [0.86, 3.64, 7.96], [9.61, 12.8, 5.22], [5.85, 3.31, 11.95], [0.15, 0.38, 10.2], [9.42, 10.49, 11.44], [3.15, 13.1, 11.07], [5.93, 10.63, 4.77], [8.7, 10.09, 5.7], [14.42, 9.25, 7.29], [2.43, 12.11, 3.27], [4.51, 2.78, 6.21], [4.1, 0.47, 14.0], [11.65, 6.76, 8.49], [6.79, 3.3, 1.68], [7.44, 1.89, 7.43], [11.88, 11.93, 2.93], [2.95, 11.0, 5.9], [13.07, 14.65, 14.57], [2.98, 4.58, 14.0], [11.08, 14.51, 1.97], [0.22, 0.77, 7.33], [5.69, 9.44, 8.69], [2.47, 9.87, 1.07], [7.27, 13.16, 9.23], [9.23, 2.57, 5.28], [12.06, 7.86, 3.98], [9.74, 1.04, 12.32], [3.96, 14.51, 3.46], [7.55, 6.6, 7.17], [1.76, 8.47, 5.18], [8.74, 7.69, 10.91], [0.05, 1.1, 3.86], [11.74, 12.77, 7.12], [0.57, 1.51, 1.08], [10.08, 5.02, 13.75], [3.39, 5.3, 3.15], [3.41, 2.61, 8.83], [11.1, 9.19, 14.27], [13.47, 3.79, 1.28], [9.32, 10.43, 1.55], [8.74, 5.37, 4.71], [8.31, 12.94, 14.43], [6.36, 12.91, 3.08], [11.83, 0.95, 7.47], [2.99, 7.88, 12.06], [9.25, 8.37, 3.49], [12.01, 11.91, 9.98], [6.93, 13.79, 6.41], [14.53, 7.05, 0.32], [1.24, 10.9, 13.24], [6.55, 9.63, 0.67], [14.46, 12.94, 4.02], [0.12, 12.49, 6.87], [13.24, 11.01, 0.54], [4.7, 5.01, 9.81], [12.07, 3.81, 10.64]], "Se": [[0.05, 9.47, 2.15], [1.92, 13.88, 13.46], [12.11, 1.34, 3.89], [9.2, 0.88, 9.02], [2.38, 5.52, 11.21], [11.32, 5.71, 5.29], [12.57, 9.48, 9.77], [3.37, 3.21, 1.64], [14.38, 4.68, 13.68], [7.41, 4.6, 8.7], [0.07, 3.41, 10.43], [7.79, 0.85, 14.03], [5.3, 14.29, 11.86], [6.0, 5.01, 3.47], [8.61, 10.92, 8.93], [5.68, 8.75, 2.98], [7.64, 1.55, 3.5], [8.54, 7.14, 13.42], [10.67, 12.98, 13.44], [0.53, 8.63, 12.09], [8.83, 3.6, 11.87], [5.59, 5.19, 13.7], [5.2, 7.08, 6.01], [11.73, 7.06, 0.94], [11.55, 4.13, 8.13], [2.36, 3.81, 5.1], [0.18, 5.66, 2.57], [2.82, 7.37, 0.19], [11.83, 2.1, 13.61], [3.69, 10.88, 12.25], [3.1, 8.89, 9.05], [12.03, 6.41, 11.07], [12.2, 0.64, 10.07], [4.86, 11.93, 9.02], [7.25, 11.32, 12.57], [5.33, 11.94, 0.84], [14.17, 6.69, 7.78], [14.59, 12.33, 9.98], [12.23, 9.63, 5.97], [9.12, 4.52, 1.47], [3.18, 2.41, 12.5], [6.16, 8.22, 10.91]]}}, "density": {"method": "The volume that VASP's r²SCAN+rVV10 gave after the learned potential's quench.", "known_error": "It was about 4% under the measured density in 32 chalcogenide glasses and films.", "g_per_cm3": 5.47}, "thermal_conductivity": {"method": "Calculated by the harmonic theory of Allen and Feldman, in r²SCAN+rVV10 without spin, by our plane-wave PAW DFT code. That relaxed the cell's atoms again at its volume, to 0.003 eV/Å, and found its force constants by perturbation theory, at 300 eV and Γ. They were interpolated to 4×4×4 wavevectors. The long-ranged forces of the Born charges are left out in this cell, where the filled and empty levels at that k-point, which may be a defect's, lie within 0.5 eV, and the levels there are smeared by 0.05 eV. A mode's diffusivity sums its couplings to the others by the heat flux, and we gave that sum's delta function a Gaussian's standard deviation of 0.32 meV, which is four spacings of the lower half of the modes. The modes have Bose–Einstein statistics, and the structure is frozen at every temperature. Anharmonicity, the long free paths of sound waves, any electrons' heat and a film's interfaces are left out.", "known_error": "It usually reads low, and it failed its check on changes. For about 35 chalcogenide glasses and films at room temperature, it gave a median of about 0.75 of the measured value, and 0.6 to 1.15 for eight in ten. Most bulk selenides read about 0.7, as did Ge₂Sb₂Te₅, the best-measured film, while one laboratory's films and two Te-rich glasses mostly read high. It followed the changes among bulk Ge–Ga–Se glasses, but among like tellurides it did worse than assuming none. Other temperatures are unchecked, and many such glasses soften or crystallise below 600 K.", "at_300_k_w_per_m_k": 0.165, "along_x_y_and_z_at_300_k_w_per_m_k": [0.161, 0.191, 0.143], "by_temperature_w_per_m_k": {"100 K": 0.152, "150 K": 0.16, "200 K": 0.163, "250 K": 0.164, "300 K": 0.165, "400 K": 0.166, "500 K": 0.166, "600 K": 0.167}}, "notes_on_the_results": {"remarks": ["1 of the 6 melts showed Bragg peaks at first, and ended amorphous only when cooled again, faster."]}, "run_times": ["r²SCAN+rVV10 relaxation, perturbation theory and Allen–Feldman sums in our DFT code (100 atoms): 1,289 s on 16 vCPUs (AMD EPYC)."]}